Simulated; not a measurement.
{"fragment": "HN(CH3)2", "formula": "C2H7N", "covered_by": "N(CH3)2*, 3 in the cell, or 2.4 a nm²", "face": "tetragonal MoSi₂(112)", "about": "Part of a network of reactions for the thermal atomic layer deposition of MoSi2 on itself. The slab was cut from the crystal at rev-vdW-DF2's lattice (a = 3.215, c = 7.867 Å), and is 8.3 Å thick, with its lowest 57% of atoms held and Si outermost. In rev-vdW-DF2 it had the lowest surface energy of 19 endings of 9 low-index faces that aren't polar, each in its smallest cell, at chemical potentials midway between those of the film's equilibria with its two neighbouring solids. In rev-vdW-DF2's tests of this slab with Cl, CO and an adatom, a finer k-mesh than the energies' moved an energy of adsorption by up to 0.02 eV (1.8%), a wider cell (where the site was the same) by 0.03 eV (2.3%), and more held layers by 0.09 eV (7.4%), where the percentages are of those energies' mean size. Its outer atoms shift off their symmetric places, in patterns that lie within 0.02 eV a cell of one another. The film is taken to be this form of the crystal, though it may grow in another, or be amorphous.", "method": "Plane-wave PAW DFT in our DFT code. rev-vdW-DF2 made the structures and vibrations, from starts that learned potentials proposed, and r²SCAN+rVV10, optB88-vdW and RPBE are single points on those structures. optB88-vdW is close kin to rev-vdW-DF2, so their agreement shows little. RPBE has no dispersion, so it binds large fragments too weakly, to the slab and to each other. A star marks what is adsorbed. Energies are electronic, with no zero-point energy unless they say so. PET-MAD ran with D3 dispersion. The slab is Mo24Si60, with its lowest 48 atoms held, in a cell of 1.24 nm² by 25 Å, with a dipole correction. Its k-mesh is 2×2 shifted for structures and 3×3 for energies, which are extrapolated from a Gaussian smearing of 0.2 eV. Each energy had a search for lower electronic states. rev-vdW-DF2's also tested for a magnet, and the other methods have spin only where it found one. In a bond or a structure the slab's atoms are marked (s) and the layer's (l), and z is from the slab's highest atom under the layer alone. Atoms count as bonded within 1.22 times the sum of their covalent radii plus 0.1 Å, and hollows of different stacking aren't told apart. Wavenumbers are with the slab held still, so by the reduced mass the stretch of a bond to one of its atoms is too low, by up to about half where that atom is much the lighter. The layer is held still too, so the stretch of a heavy atom's bond to one of its light atoms can be several times too low. The layer's copies are spectators, and whatever the equation names is added to them. Every structure has that same count, which stay whole on the slab but are arranged anew, and its energy is taken against the layer alone, as its own search arranged it, which needn't be the lowest way. What is added can squeeze the spectators into the rest of a small cell, which can cost more than on a wide face at this coverage. Only a metal atom that is added, bare or in a complex, may bond to spectators, and not if one of its ligands is their like. Any other bond to one counts as another species, and so as another step. Whether such a layer would form, or last at a process's temperature, isn't tested here.", "the_layer_alone_in_rev-vdW-DF2": {"copies_by_their_bonds": {"N to 1 Si": 3}}, "known_errors": ["Against 9 binding energies of H, O and small molecules on Ru, Rh and Ir, derived from measurements, the mean absolute error was 0.33 eV (29% of the mean size) in rev-vdW-DF2, 0.49 (43%) in r²SCAN+rVV10, 0.33 (29%) in optB88-vdW and 0.29 (25%) in RPBE. In rev-vdW-DF2, all of them were too strong. RPBE's error is mostly that of NH₃ and two alkanes, which it binds too weakly or not at all. In rev-vdW-DF2, 7 differences between them of over 0.2 eV (0.61 on average) were 25% off, and 100% had the right sign. So rev-vdW-DF2 missed our pass mark (0.2 eV and 25%, with differences under 50% off and 85% right in sign). Trends between faces are barely tested. No measured case had a halogen, a precursor or a large ligand, or was on Mo or a compound.", "That check is of clean faces. Among spectators only two values were checked, water's binding among O on Ru and CO's barrier to burning among O on Rh (with 0.44 of a layer, against the measured 0.5), and the mean absolute error was 0.18 eV (20% of the mean size) in rev-vdW-DF2, 0.33 (37%) in r²SCAN+rVV10, 0.18 (21%) in optB88-vdW and 0.27 (30%) in RPBE. These are too few for a pass.", "A lower arrangement may exist. A fragment that is no step's reactant has seldom had such a start.", "Of 161 random states and tops on covered faces, a search twice as long from another seed found one lower by over 0.1 eV for 29 (18%), by 1.12 eV at most, and only a higher one for 25. It found one for 1 of the 2 that had none.", "In 14 random cases with no spin in the narrower cells, VASP's r²SCAN+rVV10 gave the saddles' heights over their two ends within 0.008 eV of this program's on average (1.0% of their mean size), and 0.04 eV at worst."], "search": "The learned potential PET-MAD relaxed 56 starts, and then 32 changes to the lowest. Another learned potential relaxed the lowest again. DFT relaxed 5 of the proposed structures.", "reaction": "HN(CH3)2(g) → HN(CH3)2*", "its_energy_eV": {"covered": {"rev-vdW-DF2": -1.33, "r²SCAN+rVV10": -1.46, "optB88-vdW": -1.36, "RPBE": -0.3, "range": "1.16 eV, 104% of their mean size (0.13 eV without RPBE)", "signs": "agree"}, "clean": {"rev-vdW-DF2": -1.41, "r²SCAN+rVV10": -1.57, "optB88-vdW": -1.43, "RPBE": -0.68}}, "rise_from_the_clean_face_eV": {"rev-vdW-DF2": 0.09, "r²SCAN+rVV10": 0.1, "optB88-vdW": 0.06, "RPBE": 0.38, "range": "0.32 eV, 203% of their mean size (0.04 eV without RPBE)", "signs": "agree"}, "in_rev-vdW-DF2": {"bonded": "N to 1 Si", "bonded_on_the_clean_face": "N to 1 Si", "bonds_to_the_slab_Å": {"N5–Si(s)": [2.02]}, "own_bonds_Å": {"C1–N5": 1.49, "N5–C7": 1.49}, "bader_charge_e": -0.02, "bader_charges_e": {"C1": 0.28, "N5": -1.16, "C7": 0.26}, "work_function_eV": {"the_layer_alone": 3.9, "with_it": 3.26}, "wavenumbers_cm-1": "69 86 95 193 223 241 257 409 427 864 987 996 1028 1090 1190 1228 1378 1383 1410 1426 1434 1443 1451 2926 2935 3009 3010 3016 3034 3317", "to_the_nearest_spectators_Å": ["H6–H(l) 2.03", "H8–N(l) 2.46", "H2–H(l) 2.80"], "structure_Å": "C1 0.00 0.00 2.38; H2 0.83 0.59 1.96; H3 0.12 -1.05 2.07; H4 0.01 0.08 3.48; N5 -1.27 0.54 1.84; H6 -2.05 -0.09 2.11; C7 -1.55 1.90 2.36; H8 -2.50 2.28 1.95; H9 -0.74 2.56 2.03; H10 -1.59 1.88 3.47; Si(s) -1.29 0.53 -0.17; H(l) -3.97 -0.65 1.79; N(l) -4.43 3.77 1.73; H(l) 3.40 1.61 2.34"}, "run_times": ["a search for a fragment's layers with the learned potential PET-MAD (165 atoms): 3,953 s on 16 vCPUs (AMD EPYC).", "anneals by molecular dynamics, and relaxations with a learned potential, and not DFT (111 atoms): 123 s on one shared H100.", "relaxations with a learned potential, and not DFT, 2 runs (111 to 121 atoms): 2 to 3 s each on one shared H100.", "rev-vdW-DF2 relaxation of a slab in our DFT code, 10 runs (111 to 121 atoms): 128 to 414 s each on 16 vCPUs (AMD EPYC, Intel Xeon).", "rev-vdW-DF2 single point on a slab in our DFT code, with a search for lower electronic states, 3 runs (111 to 121 atoms): 75 to 420 s each on 16 vCPUs (AMD EPYC, Intel Xeon).", "a search for a fragment's poses with the learned potential PET-MAD (94 atoms): 674 s on 16 vCPUs (AMD EPYC).", "a search for a fragment's poses among spectators with the learned potential PET-MAD (121 atoms): 389 s on 16 vCPUs (AMD EPYC).", "r²SCAN+rVV10 single point on a slab in our DFT code, with a search for lower electronic states, 2 runs (111 to 121 atoms): 98 to 180 s each on 16 vCPUs (AMD EPYC).", "optB88-vdW single point on a slab in our DFT code, with a search for lower electronic states, 2 runs (111 to 121 atoms): 39 to 75 s each on 16 vCPUs (AMD EPYC).", "RPBE single point on a slab in our DFT code, with a search for lower electronic states, 2 runs (111 to 121 atoms): 40 to 52 s each on 16 vCPUs (AMD EPYC, Intel Xeon).", "rev-vdW-DF2 force constants of an adsorbate by finite differences in our DFT code, 2 runs (121 atoms): 443 to 911 s each on 16 vCPUs (AMD EPYC, Intel Xeon)."]}